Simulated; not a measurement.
{"material": "Fm-3m Cu(111) on P-31c Ti₆O(0001)", "family": "joints between two conductors", "design": {"substrate": "Ti6O", "film": "Cu", "fit": 1}, "method": "One abrupt interface between two stoichiometric slabs in vacuum, at 0 K, with the film strained to the substrate. Indices are on the axes of each space group's standard setting. Each crystal was relaxed beforehand in r²SCAN+rVV10 in VASP. The learned potential PET-MAD ranked its faces and endings, and with D3 chose the arrangement, and but for magnetic metals and some other magnets set the film's thinning and inner displacements and each slab's far face, which DFT holds as they are. r²SCAN+rVV10 in our DFT code (PAW, 480 eV, dipole correction) relaxed up to 6 Å on each side of the interface, and the same atoms of each slab alone, for up to three pairs of endings. The values are those of the pair with the highest work of separation less the cost of its two cuts, which is the potential's less what the bare slabs gain in DFT.", "check_against_measurements": {"summary": "The works were compared with published values for 30 pairs. The 6 pairs of solid elements, whose values rest on estimated surface energies, were 0.27 J/m² off (root mean square), but the 24 of a metal on a carbide, nitride or boride, mostly measured as liquid drops and then raised by 28% (the median by which the solid metals' calculated surface energies exceed their liquids' measured surface tensions), were 1.3 J/m² too high on average, and their differences hardly beat predicting none (1.15 against 1.26 J/m²). The work functions of 41 faces, nearly all of elements, were 0.31 eV off, and 0.11 eV too low on average. Works between other compounds, and the distance, are unchecked. About a fifth of the library was added after this comparison: most of its magnets, ordered alloys and semimetals, every crystal of over 24 atoms, and those with Pr, Nd or a noble gas.", "properties": {"work of separation": {"bar": "missed, with an error in a change of 1.18 J/m², against a bar of 0.45 and 1.44 for predicting no change", "least_change_taken_as_resolved": "1.45 J/m²"}, "contact potential": {"bar": "missed, with an error in a change of 0.41 eV, against a bar of 0.30 and 0.82 for predicting no change", "least_change_taken_as_resolved": "0.45 eV"}}}, "warnings": ["Nothing tests how far the two crystals would react in time, or whether this interface could be grown. Other faces, endings or oxygen contents can give very different values."], "substrate": {"formula": "Ti6O", "space_group": "P-31c", "lattice_lengths_A": [5.097, 5.097, 9.437], "face": "(0001)", "cells_in_the_ending": 1, "outer_planes_before_relaxing": "Ti₃, Ti₃ at 2.2 Å", "on_the_relaxed_bare_face": "each element's outermost atom lies at a depth of 0.0 Å for Ti and 3.4 Å for O", "bare_work_function_eV": 4.65}, "film": {"formula": "Cu", "space_group": "Fm-3m", "lattice_lengths_A": [3.569, 3.569, 3.569], "face": "(111)", "cells_in_the_ending": 1, "outer_planes_before_relaxing": "Cu, Cu at 2.1 Å", "note": "The lattice lengths are the unstrained crystal's, and the bare levels the strained film's.", "bare_work_function_eV": 4.89}, "fit": "4 cells of Cu(111) on 1 of Ti₆O(0001), with [1-10] along [11-20], in 22.5 Å² and 45 atoms; the film is strained by +1.0% and +1.0% in the plane and −0.6% along its normal", "values": {"work_of_separation_J_per_m2": 4.1, "shortest_distance_across_A": 2.46, "contact_potential_eV": 0.24}, "standard_errors": {}, "definitions": {"work_of_separation_J_per_m2": "The energy to part the interface into two relaxed slabs, with the film still strained.", "shortest_distance_across_A": "The shortest distance between an atom of the substrate and one of the film.", "contact_potential_eV": "The film's work function less the substrate's, on the bare faces that join."}, "search": ["the learned potential PET-MAD, with D3's dispersion, relaxed 30 placings of 2 pairs of endings, and has a work of separation of 4.45 J/m² for this one", "Ti₆O ends, before relaxing and in one cell of its face, in Ti₃, Ti₃ at 2.2 Å"], "other_endings": [], "bonding": "shortest distance across 2.46 Å (Cu–Ti, the film's atom first); contacts within 1.17 times their covalent radii and 0.7 Å of both atoms' shortest: Cu–Ti 40.0 per nm² at 2.46–3.12 Å", "structure": {"cell_A": [[5.097, 0.0, 0.0], [-2.549, 4.414, 0.0], [0.0, 0.0, 38.4]], "symbols": "O Ti Ti Ti Ti Ti Ti O Ti Ti Ti Ti Ti Ti O Ti Ti Ti Ti Ti Ti Cu Cu Cu Cu Cu Cu Cu Cu Cu Cu Cu Cu Cu Cu Cu Cu Cu Cu Cu Cu Cu Cu Cu Cu", "substrate_atoms": 21, "positions_from_the_learned_potential_A": [[2.54, 1.47, 6.71], [3.36, 2.89, 7.72], [3.37, 0.05, 7.71], [0.9, 1.46, 7.71], [-0.84, 1.48, 9.94], [-0.84, 4.4, 9.94], [1.68, 2.94, 9.94], [-0.0, 2.94, 11.15], [0.83, 1.48, 12.39], [0.85, 4.4, 12.39], [-1.68, 2.95, 12.39], [1.71, 2.93, 14.65], [1.71, 0.02, 14.65], [4.23, 1.47, 14.64], [2.55, 1.48, 15.87], [3.41, 2.93, 17.09], [3.4, 0.02, 17.08], [0.87, 1.47, 17.1], [4.19, 1.47, 19.33], [1.74, 0.02, 19.32], [1.73, 2.95, 19.32], [0.99, 2.25, 31.69], [2.26, 2.99, 29.68], [0.99, 3.73, 27.66], [0.99, 2.25, 25.64], [2.23, 2.99, 23.6], [0.92, 3.82, 21.55], [3.54, 2.25, 31.69], [-0.29, 2.99, 29.68], [-1.56, 3.73, 27.66], [3.54, 2.27, 25.64], [-0.29, 3.02, 23.62], [-1.64, 3.68, 21.56], [2.26, 0.04, 31.69], [3.54, 0.78, 29.68], [2.27, 1.52, 27.66], [2.28, 0.05, 25.65], [3.56, 0.81, 23.61], [2.3, 1.53, 21.49], [4.81, 0.04, 31.69], [0.99, 0.78, 29.68], [-0.28, 1.52, 27.66], [4.82, 0.05, 25.64], [1.03, 0.77, 23.63], [-0.16, 1.56, 21.65]], "relaxed_positions_A": [[2.54, 1.47, 6.71], [3.36, 2.89, 7.72], [3.37, 0.05, 7.71], [0.9, 1.46, 7.71], [-0.84, 1.48, 9.94], [-0.84, 4.4, 9.94], [1.68, 2.94, 9.94], [-0.0, 2.94, 11.15], [0.83, 1.48, 12.39], [0.85, 4.4, 12.39], [-1.68, 2.95, 12.39], [1.7, 2.93, 14.63], [1.69, 0.02, 14.63], [4.22, 1.46, 14.64], [2.53, 1.47, 15.87], [3.36, 2.93, 17.1], [3.37, 0.02, 17.1], [0.84, 1.47, 17.11], [4.16, 1.47, 19.32], [1.69, 0.01, 19.32], [1.67, 2.93, 19.31], [1.01, 2.27, 31.75], [2.28, 3.0, 29.74], [1.01, 3.74, 27.72], [1.02, 2.26, 25.68], [2.29, 2.99, 23.63], [0.98, 3.81, 21.56], [3.56, 2.27, 31.75], [-0.27, 3.0, 29.74], [-1.54, 3.74, 27.72], [3.57, 2.27, 25.68], [-0.24, 3.0, 23.64], [-1.56, 3.66, 21.58], [2.28, 0.06, 31.75], [3.55, 0.79, 29.74], [2.29, 1.54, 27.72], [2.31, 0.05, 25.69], [3.6, 0.81, 23.63], [2.36, 1.53, 21.5], [4.83, 0.06, 31.75], [1.01, 0.79, 29.74], [-0.26, 1.54, 27.72], [4.85, 0.06, 25.67], [1.07, 0.77, 23.64], [-0.09, 1.53, 21.62]], "largest_force_eV_per_A": 0.01}, "run_times": ["structure search with the learned potential PET-MAD and D3 (45 atoms): 98 s on 16 vCPUs (AMD EPYC).", "r²SCAN+rVV10 relaxation of a slab in our DFT code, 3 runs (21 to 45 atoms): 20 to 97 s each on 16 vCPUs (AMD EPYC).", "r²SCAN+rVV10 single point of a slab in our DFT code, 3 runs (21 to 45 atoms): 22 to 141 s each on 16 vCPUs (AMD EPYC, Intel Xeon)."]}